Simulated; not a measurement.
{"formula": "Sc3In3ZrSe8", "space_group": "R-3m", "property": "lattice thermal conductivity", "of": {"temperature_K": 300}, "method": {"name": "the phonons' Boltzmann equation with three-phonon, four-phonon and isotope scattering but none by electrons, and wave-like tunnelling between branches, on forces from r²SCAN+rVV10", "program": "The DFT code, phono3py 4.13 and FourPhonon 1.3, with our own scripts for the force constants", "known_error": "In our test of r²SCAN near 300 K on 7 crystals with such strongly damped phonons, it was typically a factor of 1.4 from the measured value, and mostly too low. None of those was a metal or a magnet, or held hydrogen."}, "notes": ["The crystal is taken as perfectly ordered, and any mixing of its elements on one kind of site, as in a solid solution, would usually lower the conductivity, and greatly if their masses differ widely.", "The conductivity is a mean over directions, for the perfect lattice as it is at 0 K, whether or not that survives to this temperature.", "The force constants were fitted to the forces in 84 randomly displaced supercells, without the long-range forces of Born charges, which need a gap.", "The strongest bonds set the cubic forces' share, which says little of a loosely held atom.", "The carriers' medians are weighted by the heat that each mode carries, and that of the free path needn't be the product of the other two. These medians follow whichever modes still carry the heat, so more scattering can raise them.", "The carriers' speed along a direction is only its part that way, and the figures that name no direction are of the mean.", "Branches are counted from the lowest at each wavevector.", "The phonons' mesh has 441 wavevectors, and a listed mode's share of the heat is that of all its equivalent wavevectors together. The modes nearest Γ also stand for the longer waves that the mesh misses, so their shares, and those of the lowest frequencies, depend on the mesh. The four-phonon rates are sampled at random, so the lifetime and share of a mode that is scattered mostly that way can be far off.", "Tunnelling between branches is in the conductivity, and is left out of the shares of the heat and of the medians.", "An element's sites are numbered in the order in which the structure lists them.", "The heat capacity and the diffusivity too are the vibrations' alone.", "The supercells' electrons are smeared by 0.2 eV, which weakens any anomaly that comes from the Fermi surface.", "Wavevectors q are in the reciprocal axes of the conventional cell."], "caution": "Some of these results are doubtful; see the notes after them.", "structure": {"cell": {"a": 7.719, "c": 22.773}, "sites": [["Sc", "9d", 0.5, 0, 0.5], ["In", "9e", 0.5, 0, 0], ["Zr", "3b", 0, 0, 0.5], ["Se", "6c", 0, 0, 0.2335], ["Se", "18h", 0.1662, 0.8338, 0.568]], "relaxed_in": "r²SCAN+rVV10", "starting_structure": "a calculated one from the Alexandria database"}, "values": {"conductivity_W_per_m_K": 0.92, "conductivity_by_axis_W_per_m_K": {"a": 1.2, "b": 1.2, "c": 0.41}, "isotopically_pure_conductivity_W_per_m_K": 0.93, "conductivity_in_100_nm_grains_W_per_m_K": 0.83, "conductivity_by_axis_within_one_100_nm_grain_W_per_m_K": {"a": 1.1, "b": 1.1, "c": 0.34}, "frequency_below_which_heat_is_carried_in_100_nm_grains_cm-1": {"50%": 65, "90%": 220}, "percent_of_heat_by_the_lowest_three_branches_in_100_nm_grains": 36, "lattice_thermal_diffusivity_mm2_per_s": 0.61, "isochoric_heat_capacity_MJ_per_m3_K": 1.52, "heat_carriers": {"median_free_path_nm": 3.3, "median_speed_km_per_s": 1.9, "median_lifetime_ps": 2.3, "percent_of_heat_capacity_that_carries_half_the_heat": 2.8}, "heat_carriers_along_the_best_direction": {"median_speed_km_per_s": 1.5, "median_lifetime_ps": 1.9, "percent_of_heat_capacity_that_carries_half_the_heat": 2.1}, "heat_carriers_along_the_worst_direction": {"median_speed_km_per_s": 1.3, "median_lifetime_ps": 6.8, "percent_of_heat_capacity_that_carries_half_the_heat": 0.3}, "frequency_below_which_heat_is_carried_cm-1": {"50%": 55, "90%": 219}, "percent_of_heat_by_frequency_cm-1": {"0 to 25": 24, "25 to 50": 24, "50 to 75": 12, "75 to 100": 7, "100 to 125": 4, "125 to 150": 3, "150 to 175": 4, "175 to 200": 4, "200 to 225": 11, "225 to 250": 5, "over 250": 3}, "percent_of_heat_by_branch": {"1": 14, "2": 18, "3": 12, "4": 1, "5": 1, "6": 2, "7 to 45": 52}, "modes_that_carry_the_most_heat": [{"branch": 3, "at": "q = (1/7, 0, 0)", "equivalent_wavevectors": 6, "frequency_cm-1": 29, "speed_km_per_s": 3.7, "lifetime_ps": 11, "percent_of_heat": 6.5}, {"branch": 2, "at": "q = (1/7, 0, 0)", "equivalent_wavevectors": 6, "frequency_cm-1": 18, "speed_km_per_s": 2.4, "lifetime_ps": 25, "percent_of_heat": 6.0}, {"branch": 2, "at": "q = (0, 1/7, 1/3)", "equivalent_wavevectors": 6, "frequency_cm-1": 17, "speed_km_per_s": 2.0, "lifetime_ps": 34, "percent_of_heat": 4.4}, {"branch": 3, "at": "q = (0, 0, 1/3)", "equivalent_wavevectors": 2, "frequency_cm-1": 17, "speed_km_per_s": 3.5, "lifetime_ps": 21, "percent_of_heat": 2.3}, {"branch": 3, "at": "q = (1/7, 0, 1/3)", "equivalent_wavevectors": 6, "frequency_cm-1": 30, "speed_km_per_s": 3.3, "lifetime_ps": 6.2, "percent_of_heat": 2.2}, {"branch": 1, "at": "q = (0, 1/7, 1/3)", "equivalent_wavevectors": 6, "frequency_cm-1": 17, "speed_km_per_s": 1.8, "lifetime_ps": 18, "percent_of_heat": 1.9}, {"branch": 1, "at": "q = (1/7, 0, 0)", "equivalent_wavevectors": 6, "frequency_cm-1": 15, "speed_km_per_s": 2.1, "lifetime_ps": 9.4, "percent_of_heat": 1.7}, {"branch": 1, "at": "q = (1/7, 0, 1/3)", "equivalent_wavevectors": 6, "frequency_cm-1": 20, "speed_km_per_s": 2.1, "lifetime_ps": 9.9, "percent_of_heat": 1.4}], "heat_capacity_weighted_anharmonic_linewidth_percent_of_frequency": 5.3, "that_linewidth_without_four_phonon_scattering_percent": 3.3, "cubic_forces_at_classical_thermal_displacements_percent_of_harmonic": 20, "four_phonon_percent_of_heat_carrying_phonons_scattering": 25, "tunnelling_percent_of_conductivity": 23}, "ground_state": {"method": "r²SCAN+rVV10", "program": "dft", "energy_above_hull_meV_per_atom": 26, "magnetic_order": "none"}, "notes_on_the_results": {"notes": ["In r²SCAN+rVV10 the crystal has no gap, or one of under 0.1 eV. Heat that electrons carry, which is most of a good metal's, is left out, and so is their scattering of phonons. In our test, InAs, InSb and black phosphorus, whose calculated gaps are under 0.1 eV, came within 13% of their measured conductivities. Cu, TiC and θ-TaN came within 15% of the lattice's part in published calculations that have that scattering, but W was 4 times as high. Al was about 2 to 3.5 times as high as published even without it. TiN, HfN, TaC and NbC, which were checked for their high values, were 4 to 9 times as high as published lattice parts.", "The conductivity would be 36% higher without four-phonon scattering, and unchanged in the relaxation-time approximation.", "Our own correction for the longest sound waves, which phono3py's mesh samples poorly, gives 9% of the conductivity.", "The grains' walls are taken to scatter every phonon. The conductivity in grains includes 0.21 W/(m K) of tunnelling, which was calculated again with the walls' scattering added to the modes' widths. The values by axis within one grain include tunnelling.", "Tunnelling isn't calculated again for the mean values without four-phonon scattering and with one isotope of each element, but is held at 0.21 W/(m K).", "By the fitted force constants, the lowest optical mode at Γ is 32 cm⁻¹, moving the atoms mostly perpendicular to c, with 97% of its kinetic energy on In; and the lowest mode of the waves that double the cell, at q = (0, 1/2, 1), is 27 cm⁻¹, with 47% of its kinetic energy on In, 43% on Se (27% on Se2 and 15% on Se1) and 11% on Sc. Under 40 cm⁻¹ the fit can be off by tens of cm⁻¹, and can hide a weak instability. A mode can be low because its atoms are heavy, so these shares needn't show which atom is held most loosely.", "At 300 K its phonons are strongly damped. Heat then also shifts their frequencies, which is left out, and can change the value by a third or more.", "A separate calculation of its harmonic spectrum, by frozen waves, found no imaginary mode at its own wavevectors.", "The remaining notes are on the crystal's structure and ground state.", "The ground state's bands, in r²SCAN+rVV10, touch or overlap only slightly, and that functional can close a real gap."]}, "run_times": {"this_property": ["Drawing of randomly displaced supercells: 1 s on 4 vCPUs (AMD EPYC).", "r²SCAN+rVV10 single point, 88 runs: from 29 s (60 atoms, 12 k-points) to 2.2 min (75 atoms, 24 k-points) on 16 vCPUs, summing to 82 min.", "phono3py and FourPhonon, phonon Boltzmann transport with three-phonon scattering and randomly sampled four-phonon processes, after a fit of force constants to given forces (15 atoms, 441 three-phonon q-points): 3.5 min on 16 vCPUs (AMD EPYC).", "Together these used 23 vCPU-hours."]}}